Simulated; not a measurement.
{"formula": "LaGaO3", "space_group": "Pnma", "property": "orbital make-up of the electronic states", "method": {"name": "r²SCAN, with Löwdin's projections of the states", "program": "our DFT code", "known_error": "In our tests on 61 crystals, our DFT code and VASP agreed within 0.05 eV on a centre and 1 point on a share nine times in ten, but another choice of orbitals often changes a share by 10 to 60% of itself, and typically moves a centre by 0.1 eV, or by 0.3 for an early metal's d and 0.7 for a metal's p."}, "notes": ["Our DFT code projects the states on free atoms' orbitals, made orthogonal by Löwdin's method, and our own script averages over energy, so counts and shares are approximate.", "A shell's centre is the mean energy of the middle 80% of its filled states, over all its element's atoms, and its marks are the means around their 10% and 90% points. Its count includes its share of the bonds, so a formally empty shell has one too.", "What a shell has below the lowest energy that is counted, as in the 2s bands of N, O and F, is left out, so its count can be short.", "Energies are from the valence-band top, and states are counted down to −12 eV, or −17 for Ga 4s. A shell may have gaps between its marks, so its centre is a mean and needn't be a level. Weight in a distant band can pull a mark far out, and the centre too.", "The shares of the highest filled and the lowest empty state are means over any states that are degenerate with them. Those within 0.3 eV can differ, since a flatter band nearby can outweigh that state.", "The rest of the states lies in shells that aren't named, such as most elements' outer s, or in no orbital, as between the atoms. Most metals' empty p shells aren't projected on, so their neighbours' counts and shares take in part of that weight.", "The d shell of La is wide enough to take in part of the neighbours' states, so its weight in the filled states can be too high.", "The f shell of La is empty in the free atom, so its count is mixed in from other states, and its weight in the filled states depends much on the projection.", "r²SCAN puts the empty f levels of La too low, so their share of the lowest empty states can be too high.", "The remaining notes are on the crystal's structure and ground state.", "The gap in r²SCAN is typically 20 to 30% too narrow, by our tests."], "values": {"filled_shells": {"La 5d": {"electrons_per_atom": 1.1, "centre_eV": -2.21, "lower_mark_eV": -4.5, "upper_mark_eV": -0.8}, "La 4f": {"electrons_per_atom": 0.2, "centre_eV": -1.41, "lower_mark_eV": -3.7, "upper_mark_eV": -0.4}, "Ga 4s": {"electrons_per_atom": 0.5, "centre_eV": -5.75, "lower_mark_eV": -8.0, "upper_mark_eV": -2.8}, "Ga 4p": {"electrons_per_atom": 0.7, "centre_eV": -3.42, "lower_mark_eV": -5.3, "upper_mark_eV": -1.5}, "O 2p": {"electrons_per_atom": 4.9, "centre_eV": -1.75, "lower_mark_eV": -4.5, "upper_mark_eV": -0.4}}, "shares_within_0.3_eV_of_the_valence_band_top_percent": {"O 2p": 93, "La 5d": 2, "La 4f": 1, "the rest": 3}, "shares_within_0.3_eV_of_the_conduction_band_bottom_percent": {"Ga 4s": 48, "O 2p": 10, "La 5d": 7, "La 4f": 3, "Ga 4p": 1, "the rest": 30}, "shares_of_the_highest_filled_state_percent": {"O 2p": 93, "La 5d": 4, "La 4f": 1, "the rest": 3}, "shares_of_the_lowest_empty_state_percent": {"Ga 4s": 51, "O 2p": 9, "La 5d": 6, "La 4f": 1, "the rest": 34}}, "structure": {"cell": {"a": 5.501, "b": 7.782, "c": 5.522}, "sites": [["La", "4c", 0.0203, 0.25, 0.4947], ["Ga", "4a", 0, 0, 0], ["O", "4c", -0.0086, 0.25, 0.9307], ["O", "8d", 0.2261, 0.5371, 0.7267]], "relaxed_in": "r²SCAN", "starting_structure": "a measured one from the Crystallography Open Database"}, "ground_state": {"method": "r²SCAN", "program": "our DFT code", "energy_above_hull_meV_per_atom": 0, "magnetic_order": "none"}, "run_times": {"this_property": ["Our DFT code, r²SCAN single point with density of states (20 atoms, 100 k-points, 700-point k-mesh for the density of states): 33 s on 16 vCPUs (Intel Xeon)."]}}